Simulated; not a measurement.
{"formula": "CuGaTeSe", "space_group": "Cc", "property": "infrared spectrum", "method": {"name": "r²SCAN+rVV10, from the harmonic vibrations at Γ and the Born charges, with the response to a field in r²SCAN", "program": "dft", "known_error": "In our tests of r²SCAN on 200 measured infrared and Raman lines of 41 crystals, half of the frequencies were within 1.6% and nine in ten within 7%, soft ones worst, but no intensity was compared with a measurement."}, "notes": ["By symmetry, the optical modes are 10A′ + 11A″, seen in both Raman and infrared spectra.", "Only a few kinds of bond are examined in naming a mode's motion, so it may also stretch others.", "The lines are at their harmonic, transverse frequencies. Stability away from Γ wasn't calculated. Intensities are areas, averaged over directions and for a mole of the formula as it's written. A relative one has the largest as 100. Brackets give the direction of the field that is absorbed. Only the main shares of the kinetic energy are given.", "The values leave out spin–orbit coupling.", "The remaining notes are on the crystal's structure and ground state.", "r²SCAN+rVV10 puts Cu's and Ag's filled d levels too high, so such a compound's gap is typically 0.6 to 1.1 eV too narrow, and can close."], "values": {"infrared_active_lines": 21, "strongest_line_cm-1": 233, "its_intensity_km_per_mol": 172, "total_intensity_km_per_mol": 543, "highest_polar_longitudinal_frequency_cm-1": 251, "lines": [{"frequency_cm-1": 62, "symmetry": "A′ (⊥ b)", "relative_intensity": 0, "raman_active": true, "kinetic_energy": "Cu 41%, Te 31%, Se 17%"}, {"frequency_cm-1": 62, "symmetry": "A″ (∥ b)", "relative_intensity": 0, "raman_active": true, "kinetic_energy": "Cu 40%, Te 33%, Se 15%"}, {"frequency_cm-1": 80, "symmetry": "A′ (⊥ b)", "relative_intensity": 2, "raman_active": true, "kinetic_energy": "Cu 36%, Ga 25%, Te 23%"}, {"frequency_cm-1": 84, "symmetry": "A″ (∥ b)", "relative_intensity": 0, "raman_active": true, "kinetic_energy": "Te 39%, Ga 30%, Cu 20%"}, {"frequency_cm-1": 85, "symmetry": "A′ (⊥ b)", "relative_intensity": 0, "raman_active": true, "kinetic_energy": "Ga 38%, Se 25%, Te 22%"}, {"frequency_cm-1": 89, "symmetry": "A″ (∥ b)", "relative_intensity": 0, "raman_active": true, "kinetic_energy": "Cu 36%, Ga 23%, Se 22%"}, {"frequency_cm-1": 151, "symmetry": "A′ (⊥ b)", "relative_intensity": 0, "raman_active": true, "kinetic_energy": "Cu 71%, Te 23%"}, {"frequency_cm-1": 151, "symmetry": "A″ (∥ b)", "relative_intensity": 0, "raman_active": true, "kinetic_energy": "Cu 76%"}, {"frequency_cm-1": 159, "symmetry": "A″ (∥ b)", "relative_intensity": 0, "raman_active": true, "kinetic_energy": "Te 55%, Se 32%"}, {"frequency_cm-1": 161, "symmetry": "A′ (⊥ b)", "relative_intensity": 0, "raman_active": true, "kinetic_energy": "Se 53%, Te 31%"}, {"frequency_cm-1": 171, "symmetry": "A″ (∥ b)", "relative_intensity": 0, "raman_active": true, "kinetic_energy": "Te 52%, Se 27%"}, {"frequency_cm-1": 172, "symmetry": "A″ (∥ b)", "relative_intensity": 0, "raman_active": true, "kinetic_energy": "Cu 54%, Ga 20%, Se 17%", "motion": "stretches Cu–Se"}, {"frequency_cm-1": 174, "symmetry": "A′ (⊥ b)", "relative_intensity": 12, "raman_active": true, "kinetic_energy": "Cu 54%, Te 45%"}, {"frequency_cm-1": 190, "symmetry": "A″ (∥ b)", "relative_intensity": 11, "raman_active": true, "kinetic_energy": "Se 64%, Cu 30%", "motion": "stretches Cu–Se"}, {"frequency_cm-1": 197, "symmetry": "A′ (⊥ b)", "relative_intensity": 46, "raman_active": true, "kinetic_energy": "Se 51%, Cu 38%", "motion": "stretches Cu–Se"}, {"frequency_cm-1": 207, "symmetry": "A′ (⊥ b)", "relative_intensity": 29, "raman_active": true, "kinetic_energy": "Ga 52%, Te 39%"}, {"frequency_cm-1": 214, "symmetry": "A″ (∥ b)", "relative_intensity": 4, "raman_active": true, "kinetic_energy": "Ga 68%, Te 28%"}, {"frequency_cm-1": 222, "symmetry": "A″ (∥ b)", "relative_intensity": 63, "raman_active": true, "kinetic_energy": "Ga 51%, Se 40%", "motion": "stretches Ga–Se"}, {"frequency_cm-1": 225, "symmetry": "A′ (⊥ b)", "relative_intensity": 26, "raman_active": true, "kinetic_energy": "Ga 58%, Se 33%", "motion": "stretches Ga–Se"}, {"frequency_cm-1": 233, "symmetry": "A′ (⊥ b)", "relative_intensity": 100, "raman_active": true, "kinetic_energy": "Se 52%, Ga 46%", "motion": "stretches Ga–Se"}, {"frequency_cm-1": 238, "symmetry": "A″ (∥ b)", "relative_intensity": 20, "raman_active": true, "kinetic_energy": "Ga 56%, Se 43%", "motion": "stretches Ga–Se"}]}, "structure": {"cell": {"a": 8.189, "b": 8.187, "c": 7.026, "beta": 125.01}, "sites": [["Cu", "4a", 0, 0.138, 0], ["Ga", "4a", 0.0242, 0.3854, 0.4995], ["Te", "4a", 0.1337, 0.1195, 0.7503], ["Se", "4a", 0.1417, 0.3725, 0.2492]], "relaxed_in": "r²SCAN+rVV10", "starting_structure": "a calculated one from the Open Quantum Materials Database"}, "ground_state": {"method": "r²SCAN+rVV10", "program": "dft", "energy_above_hull_meV_per_atom": 14, "magnetic_order": "none"}, "notes_on_the_results": {"notes": ["The Born charges, as means over directions and each element's atoms, are 0.80 for Cu, 2.63 for Ga, −1.40 for Te and −2.02 for Se. A line's dipole needn't follow from the mean Born charges, since their principal values run from −2.07 to −0.92 for Te and from −2.97 to −1.40 for Se."]}, "run_times": {"this_property": ["r²SCAN+rVV10 finite-difference Γ-point phonons with their ground state (8 atoms, 200 k-points): 3.0 min on 16 vCPUs (AMD EPYC).", "r²SCAN DFPT permittivity and Born charges with their ground state (8 atoms, 200 k-points, further k-points of its own for the field's response): 4.3 min on 16 vCPUs (AMD EPYC).", "Together these used 2.0 vCPU-hours."]}}